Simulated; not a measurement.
{"material": "amorphous SiO₂/largely crystalline HfO₂ with an oxide layer of 75% Ti and 25% V", "family": "dipole layers between amorphous silica and largely crystalline hafnia", "design": {"dopant": "V", "codopant": "Ti", "share": 75}, "added_cations_1e14_per_cm2": {"Ti": 5.44, "V": 1.81}, "method": "Learned potentials made this structure. NEP89 quenched the two films, and PET-MAD relaxed them, and then, with every mass set to 25 u, melted the middle of the stack at 5000 K, held it at 3200 K for 4.5 ps, cooled it to 1400 K in 9 ps and then to 100 K, and relaxed it. r²SCAN at 500 eV (PAW, Γ point, dipole correction) then relaxed it for up to 12 steps, towards 0.12 eV/Å. Atoms tagged 0 stayed where the potentials put them, and those tagged 2 moved as one body. The undoped stacks' and crystalline oxides' values were calculated beforehand in the DFT code, with the same PAW files. A threshold shift is the vacuum step of a blank, which is the same stack with a layer of HfO₂, less this stack's.", "check_against_measurements": "This method missed its check: for six elements, differences between mean shifts were 0.32 V off, where 0.25 was allowed and predicting no change gives 0.44. That supports a large change's direction, and not its size. The other quantities are unchecked. Measured with Ti alone, in other stacks: about +0.25 V for 1 nm of its oxide (Maeng et al., Applied Physics Letters 96, 082905, 2010). No measured shift was compared for V.", "limits": "There is no silicon channel, gate metal or fixed charge, and the layer was put at the interface by hand. The potentials have no explicit long-range electrostatics. PET-MAD's energies favour large dipoles more than r²SCAN's do, so it probably exaggerates differences between layers. The slab's free faces can set its gap. The melt's height is fixed by an assumed volume for each oxide, which the added thickness mostly repeats.", "note": "This is one small glass. Its step scatters from glass to glass by 0.6 to 1.2 V, depending on the layer, so only the mean of many is a prediction. A state's shares are as the DFT code divides it among the atoms, and another division would give other shares.", "zero_of_the_shifts": "The blank only adds HfO₂ to HfO₂, which should shift nothing, yet its vacuum step lies 0.26 ± 0.05 V from that of the stack with no layer, for an unknown cause. So the zero of these shifts is unsure by about that much, and those from the blank were mostly more negative than the measured ones. This layer's mean shift is negative from the blank and positive from the stack with no layer, so the calculation doesn't show which way it moves a threshold.", "threshold_shift_of_all_cells_V": {"mean": -0.18, "standard_error": 0.066, "cells": 126, "mean_from_the_stack_with_no_layer": 0.095}, "r2SCAN": {"vacuum_step_hafnia_less_silica_eV": -1.146, "slab_gap_eV": 1.928, "highest_filled_state_shares": {"O": 0.96, "Si": 0.0, "Hf": 0.04, "Ti": 0.0, "V": 0.0}, "lowest_empty_state_shares": {"O": 0.25, "Si": 0.01, "Hf": 0.01, "Ti": 0.05, "V": 0.68}, "threshold_shift_V": -0.499, "largest_force_left_eV_per_angstrom": 0.62, "dopants": {"Ti": {"effective_coordination_number": 4.68, "oxygen_bond_angstrom": 1.892, "share_of_its_oxygens_on_Si": 0.25, "share_of_its_oxygens_on_Hf": 0.62}, "V": {"effective_coordination_number": 4.05, "oxygen_bond_angstrom": 1.726, "share_of_its_oxygens_on_Si": 0.12, "share_of_its_oxygens_on_Hf": 0.62}}, "Si_O_Si_bridges": 43, "oxygens_on_one_Si": 10, "O_O_bonds": 0}, "structure_from_the_learned_potentials": {"cell_angstrom": [10.5, 10.5, 29.0], "elements": "O O O O O O Si Si Si O O O Si O Si Si Si Si O O O O O Si O O O Si O O Si O O O Si O O O Si O O Si O O O O O Si Si O Si O O O O O Si O O Si O Si O Si Si Si O O Si O O O O Hf Hf O Hf Hf O O Hf O O O Hf O O O O O O O Hf O Hf O O O O O Hf Hf O O O Hf Hf Hf O Hf O Hf O O O Hf O Hf O O O O O Hf O O O O O Hf O O Hf O Hf O O O Hf O O Hf Hf O Ti Ti O V O O O O V O Ti O Ti O O Ti O O O O O O O O Ti", "tags": "1100110000001101000110000111010110110110110000010000101110000101010101111222211212222121212221212122212221121111211212122121111222121111111122121111111111111111111111111", "positions_angstrom": [[0.92, 6.465, 11.162], [3.136, 5.134, 10.31], [2.245, 6.961, 5.86], [9.739, 0.756, 5.073], [2.883, 1.976, 11.14], [6.495, 10.217, 10.409], [4.377, 3.445, 6.641], [8.325, 4.834, 6.422], [2.793, 5.748, 6.788], [3.972, 4.904, 6.009], [1.731, 2.239, 8.712], [9.006, 8.667, 5.401], [3.449, 0.44, 11.2], [2.154, 10.038, 11.573], [6.05, 4.673, 8.65], [6.126, 9.815, 11.951], [5.438, 9.182, 6.478], [8.047, 7.608, 6.198], [8.058, 1.578, 6.844], [1.002, 3.86, 10.708], [4.191, 7.294, 10.876], [2.16, 9.079, 7.611], [0.265, 2.458, 6.65], [9.608, 6.411, 8.433], [4.755, 3.789, 8.202], [6.638, 3.856, 9.935], [2.16, 4.881, 12.849], [0.632, 10.298, 11.061], [3.973, 8.956, 5.802], [9.628, 5.19, 12.558], [6.451, 1.424, 6.722], [5.497, 1.253, 14.285], [5.633, 3.783, 14.936], [10.213, 9.863, 7.28], [9.805, 6.363, 11.436], [0.382, 1.341, 10.686], [1.187, 9.284, 5.203], [5.552, 6.087, 9.186], [4.892, 2.69, 13.87], [9.506, 5.06, 7.534], [9.181, 6.123, 9.967], [1.848, 5.118, 11.308], [5.422, 9.258, 8.121], [1.712, 4.614, 7.26], [3.032, 2.526, 6.528], [6.487, 8.022, 6.071], [5.645, 2.652, 6.01], [3.99, 6.309, 9.58], [9.346, 2.083, 5.984], [3.34, 6.514, 8.101], [2.411, 8.58, 6.075], [6.914, 4.845, 7.269], [6.133, 8.222, 12.182], [8.411, 7.38, 7.807], [0.419, 9.381, 9.756], [7.294, 10.2, 13.055], [1.532, 2.402, 10.304], [0.404, 7.352, 8.204], [8.251, 6.157, 5.485], [1.647, 2.975, 7.282], [6.047, 0.08, 5.918], [5.255, 6.883, 12.084], [5.942, 1.275, 8.255], [6.495, 4.009, 11.548], [10.173, 9.781, 5.66], [5.496, 10.495, 9.142], [8.738, 3.546, 5.5], [3.998, 0.174, 9.706], [0.667, 8.96, 8.224], [5.342, 3.169, 12.36], [4.572, 6.537, 13.508], [4.664, 0.024, 12.196], [5.349, 2.111, 19.446], [2.055, 4.532, 22.394], [9.052, 4.526, 22.4], [0.303, 0.39, 22.103], [0.308, 7.115, 23.496], [7.592, 8.078, 19.821], [10.43, 3.0, 13.73], [7.306, 5.641, 22.116], [5.898, 0.533, 18.445], [7.306, 0.392, 22.109], [5.558, 5.972, 23.927], [0.288, 3.112, 21.912], [3.804, 1.862, 23.495], [5.696, 7.174, 19.985], [2.053, 0.722, 23.913], [0.413, 5.4, 15.243], [5.552, 3.16, 23.88], [2.32, 9.694, 20.134], [2.063, 8.415, 23.859], [3.822, 8.364, 21.907], [0.3, 1.864, 23.495], [1.68, 7.779, 16.534], [3.813, 7.118, 23.495], [5.591, 9.75, 20.179], [9.059, 8.413, 23.873], [8.239, 4.644, 14.71], [2.059, 5.976, 23.919], [2.047, 3.162, 23.862], [5.559, 9.777, 22.391], [9.266, 0.106, 18.604], [9.055, 0.717, 23.92], [3.808, 0.392, 22.101], [5.563, 8.414, 23.87], [7.282, 3.276, 19.772], [1.674, 3.955, 14.53], [5.558, 4.526, 22.403], [3.963, 7.266, 18.157], [5.516, 5.861, 18.402], [3.774, 4.722, 18.245], [9.532, 6.305, 14.27], [5.55, 0.717, 23.918], [6.767, 4.127, 17.839], [9.36, 8.732, 17.312], [7.302, 1.864, 23.502], [9.007, 10.179, 15.012], [9.054, 9.776, 22.393], [4.013, 10.104, 18.166], [9.061, 5.97, 23.924], [3.812, 3.113, 21.914], [9.003, 3.268, 16.818], [3.81, 5.639, 22.11], [3.675, 3.43, 19.778], [8.968, 4.287, 20.199], [5.603, 4.497, 20.201], [8.096, 7.467, 15.105], [9.046, 3.16, 23.878], [7.3, 3.11, 21.917], [2.057, 9.781, 22.387], [9.124, 6.908, 19.931], [0.305, 5.638, 22.11], [4.049, 8.49, 19.757], [7.802, 1.456, 19.1], [0.185, 5.684, 19.899], [7.204, 7.074, 17.949], [9.068, 9.662, 20.243], [2.979, 5.191, 15.687], [0.344, 9.059, 16.102], [2.62, 1.934, 19.001], [0.302, 8.363, 21.91], [7.311, 7.117, 23.502], [2.298, 6.199, 17.544], [7.312, 8.362, 21.912], [7.589, 8.277, 16.628], [2.336, 0.247, 18.655], [6.665, 1.601, 16.662], [0.072, 3.176, 17.487], [1.146, 2.741, 16.286], [6.416, 9.544, 15.886], [0.815, 10.392, 17.602], [7.89, 3.357, 12.102], [8.792, 3.39, 13.614], [7.394, 9.611, 18.279], [4.644, 5.474, 15.004], [0.601, 4.8, 18.053], [6.998, 0.463, 14.916], [0.007, 8.189, 14.309], [3.334, 2.808, 14.16], [9.087, 9.204, 13.428], [7.989, 2.184, 14.556], [10.345, 1.957, 18.643], [10.092, 10.057, 12.262], [1.566, 6.916, 19.256], [9.097, 7.542, 12.325], [2.001, 4.449, 20.357], [6.247, 5.597, 11.822], [5.508, 6.175, 16.3], [7.234, 3.324, 16.222]]}, "structure_after_r2SCAN": {"cell_angstrom": [10.5, 10.5, 29.0], "elements": "O O O O O O Si Si Si O O O Si O Si Si Si Si O O O O O Si O O O Si O O Si O O O Si O O O Si O O Si O O O O O Si Si O Si O O O O O Si O O Si O Si O Si Si Si O O Si O O O O Hf Hf O Hf Hf O O Hf O O O Hf O O O O O O O Hf O Hf O O O O O Hf Hf O O O Hf Hf Hf O Hf O Hf O O O Hf O Hf O O O O O Hf O O O O O Hf O O Hf O Hf O O O Hf O O Hf Hf O Ti Ti O V O O O O V O Ti O Ti O O Ti O O O O O O O O Ti", "tags": "1100110000001101000110000111010110110110110000010000101110000101010101111222211212222121212221212122212221121111211212122121111222121111111122121111111111111111111111111", "positions_angstrom": [[1.043, 6.571, 10.991], [3.29, 5.203, 10.303], [2.245, 6.961, 5.86], [9.739, 0.756, 5.073], [2.931, 2.017, 11.132], [6.522, 10.304, 10.395], [4.377, 3.445, 6.641], [8.325, 4.834, 6.422], [2.793, 5.748, 6.788], [3.972, 4.904, 6.009], [1.731, 2.239, 8.712], [9.006, 8.667, 5.401], [3.474, 0.473, 11.212], [2.164, 10.089, 11.58], [6.05, 4.673, 8.65], [6.189, 9.949, 11.952], [5.438, 9.182, 6.478], [8.047, 7.608, 6.198], [8.058, 1.578, 6.844], [1.116, 3.94, 10.666], [4.322, 7.43, 10.776], [2.16, 9.079, 7.611], [0.265, 2.458, 6.65], [9.608, 6.411, 8.433], [4.755, 3.789, 8.202], [6.713, 3.894, 9.894], [2.258, 5.12, 12.758], [0.641, 10.366, 11.063], [3.973, 8.956, 5.802], [9.843, 5.385, 12.563], [6.451, 1.424, 6.722], [5.567, 1.511, 14.27], [5.852, 4.09, 14.847], [10.213, 9.863, 7.28], [9.96, 6.521, 11.391], [0.413, 1.417, 10.698], [1.187, 9.284, 5.203], [5.608, 6.124, 9.116], [5.079, 2.972, 13.831], [9.506, 5.06, 7.534], [9.222, 6.191, 9.992], [1.953, 5.224, 11.212], [5.422, 9.258, 8.121], [1.712, 4.614, 7.26], [3.032, 2.526, 6.528], [6.487, 8.022, 6.071], [5.645, 2.652, 6.01], [4.073, 6.392, 9.535], [9.346, 2.083, 5.984], [3.34, 6.514, 8.101], [2.411, 8.58, 6.075], [6.914, 4.845, 7.269], [6.271, 8.353, 12.153], [8.411, 7.38, 7.807], [0.419, 9.431, 9.756], [7.333, 10.397, 13.042], [1.582, 2.45, 10.301], [0.404, 7.352, 8.204], [8.251, 6.157, 5.485], [1.647, 2.975, 7.282], [6.047, 0.08, 5.918], [5.389, 7.024, 11.984], [5.942, 1.275, 8.255], [6.672, 4.173, 11.486], [10.173, 9.781, 5.66], [5.5, 10.503, 9.141], [8.738, 3.546, 5.5], [4.009, 0.169, 9.723], [0.667, 8.96, 8.224], [5.556, 3.329, 12.306], [4.666, 6.676, 13.379], [4.698, 0.09, 12.216], [5.908, 2.606, 19.294], [2.634, 5.12, 22.185], [9.631, 5.114, 22.191], [0.882, 0.979, 21.894], [0.887, 7.704, 23.287], [8.176, 8.553, 19.631], [10.63, 3.179, 13.622], [7.885, 6.229, 21.906], [6.458, 0.998, 18.288], [7.885, 0.98, 21.9], [6.136, 6.56, 23.718], [0.866, 3.701, 21.702], [4.383, 2.451, 23.286], [6.293, 7.729, 19.789], [2.632, 1.311, 23.704], [0.637, 5.699, 15.172], [6.13, 3.748, 23.671], [2.847, 10.171, 19.952], [2.642, 9.004, 23.65], [4.401, 8.953, 21.698], [0.878, 2.452, 23.286], [2.62, 7.892, 16.109], [4.392, 7.706, 23.286], [6.21, 10.288, 20.02], [9.637, 9.001, 23.664], [8.484, 4.939, 14.676], [2.638, 6.564, 23.71], [2.625, 3.75, 23.652], [6.137, 10.366, 22.182], [9.83, 0.452, 18.325], [9.633, 1.306, 23.711], [4.386, 0.98, 21.892], [6.142, 9.002, 23.661], [7.818, 3.716, 19.554], [1.874, 4.223, 14.447], [6.136, 5.115, 22.194], [4.276, 7.547, 18.358], [6.032, 6.351, 18.256], [4.392, 5.034, 17.991], [9.743, 6.604, 14.216], [6.128, 1.306, 23.709], [7.27, 4.623, 17.642], [9.9, 9.046, 17.162], [7.881, 2.452, 23.293], [8.887, 10.434, 15.073], [9.632, 10.365, 22.184], [4.542, 10.543, 18.043], [9.64, 6.558, 23.715], [4.391, 3.701, 21.705], [9.401, 3.456, 16.715], [4.389, 6.228, 21.901], [4.249, 3.886, 19.584], [9.526, 4.707, 19.915], [6.158, 5.03, 20.002], [8.267, 7.908, 14.815], [9.624, 3.749, 23.669], [7.879, 3.699, 21.708], [2.635, 10.37, 22.178], [9.573, 7.288, 19.88], [0.883, 6.226, 21.9], [4.646, 9.037, 19.625], [8.344, 1.896, 18.876], [0.653, 6.053, 19.661], [7.678, 7.554, 17.673], [9.649, 10.134, 20.018], [3.228, 5.325, 15.603], [1.111, 9.044, 16.129], [3.148, 2.402, 18.868], [0.881, 8.951, 21.701], [7.889, 7.706, 23.293], [2.845, 6.406, 17.414], [7.891, 8.95, 21.703], [8.024, 8.845, 16.415], [2.868, 0.712, 18.47], [6.962, 2.018, 16.511], [0.515, 3.412, 17.347], [1.494, 2.908, 16.104], [6.538, 9.927, 15.98], [1.448, 10.645, 17.342], [8.128, 3.621, 11.975], [9.04, 3.675, 13.479], [7.947, 10.073, 18.063], [4.873, 5.747, 14.941], [1.158, 4.94, 17.9], [7.098, 0.783, 14.903], [0.198, 8.55, 14.42], [3.514, 3.102, 14.042], [9.112, 9.409, 13.538], [8.159, 2.499, 14.379], [10.946, 2.194, 18.528], [10.104, 10.186, 12.281], [1.496, 7.401, 18.521], [9.38, 7.723, 12.328], [2.632, 5.167, 20.101], [6.408, 5.76, 11.721], [5.662, 6.636, 16.191], [7.657, 3.727, 16.079]]}, "run_times": ["melt and quench of 2 cells with the learned potential PET-MAD, 64 runs (169 atoms): 1,965 to 6,290 s each on 4 vCPUs (AMD EPYC, Intel Xeon).", "r²SCAN relaxation, 128 runs (169 atoms): 113 to 1,026 s each on 16 vCPUs (AMD EPYC, Intel Xeon).", "HSE06 single point, 4 runs (169 atoms): 698 to 1,092 s each on 16 vCPUs (AMD EPYC, Intel Xeon)."]}